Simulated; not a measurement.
{"formula": "C12H18N6O", "space_group": "C2/c", "property": "effective masses", "method": {"name": "r²SCAN+rVV10 without spin–orbit coupling or phonons, as the bare bands' conductivity masses, averaged over each edge's carriers at 300 K", "program": "The DFT code and BoltzTraP2 26.3.1", "known_error": "We have no test on crystals of molecules or on bands as narrow as its electrons', whose masses depend strongly on the functional, and whose real carriers often hop as small polarons."}, "notes": ["A carrier's mass is the harmonic mean over directions.", "The distance to the next band is the least at one k-point, among the states within 0.1 eV of the edge.", "Values are capped at 50 mₑ. A heavier mass is only rough, and the interpolation's noise can make it far too light.", "Coordinates of k are in the reciprocal axes of the conventional cell.", "The remaining notes are on the crystal's structure and ground state.", "In a crystal of molecules, the gap in r²SCAN+rVV10 was typically 35 to 45% narrower than by G₀W₀ in our tests."], "caution": "Some of these results are doubtful; see the notes after them.", "values": {"electron_mass_mₑ": 9.2, "electron_masses_by_direction_mₑ": {"along [10−1]": 3.4, "at 13° from [101]": 32, "along b": "over 50"}, "electron_density_of_states_mass_mₑ": 10, "effective_density_of_conduction_states_at_300_K_per_cm3": 8e+20, "conduction_bottom_at": "zone-boundary point k = (0, 1, 0)", "distance_to_the_next_conduction_band_eV": 0.0, "hole_mass_mₑ": 2.0, "hole_masses_by_direction_mₑ": {"at 21° from a": 0.87, "at 13° from [101]": 3.0, "along b": "over 50"}, "hole_density_of_states_mass_mₑ": 4.8, "effective_density_of_valence_states_at_300_K_per_cm3": 2.6e+20, "valence_top_at": "zone-boundary point k = (0.5, 0.5, −0.5)", "distance_to_the_next_valence_band_eV": 0.04}, "structure": {"cell": {"a": 9.245, "b": 12.004, "c": 11.596, "beta": 96.54}, "sites": [["C", "8f", 0.0298, 0.1361, 0.0946], ["C", "8f", 0.1201, 0.1246, 0.3837], ["C", "8f", 0.1541, 0.3422, 0.6482], ["C", "8f", 0.1882, 0.3263, 0.3537], ["C", "8f", 0.1757, 0.4551, 0.6376], ["C", "8f", 0.2438, 0.224, 0.0596], ["H", "8f", 0.0628, 0.0782, 0.8012], ["H", "8f", 0.0615, 0.2923, 0.6641], ["H", "8f", 0.0844, 0.0558, 0.085], ["H", "8f", 0.0979, 0.4782, 0.1405], ["H", "8f", 0.1193, 0.341, 0.2724], ["H", "8f", 0.1332, 0.3561, 0.4257], ["H", "8f", 0.1892, 0.2269, 0.8751], ["H", "8f", 0.2136, 0.3617, 0.939], ["H", "8f", 0.2077, 0.1322, 0.6495], ["O", "4e", 0, 0.8723, 0.25], ["N", "8f", 0.0943, 0.229, 0.085], ["N", "8f", 0.1842, 0.0249, 0.3816], ["N", "8f", 0.2163, 0.2074, 0.3656]], "relaxed_in": "r²SCAN+rVV10", "starting_structure": "a measured one from the Crystallography Open Database"}, "ground_state": {"method": "r²SCAN+rVV10", "program": "dft", "energy_above_hull_meV_per_atom": 199, "magnetic_order": "none"}, "notes_on_the_results": {"notes": ["Electrons, whose edge lies at the zone-boundary point k = (0, 1, 0): 3.44 mₑ along [10−1], 32.0 at 13° from [101] and 190 along b, with a harmonic mean of 9.17. Their density-of-states mass, with all bands and valleys, is 10.1 mₑ. At the edge's own wavevector, the next band lies 0.23 eV higher. Among the states within 0.1 eV of the edge, that vertical distance falls to zero.", "Holes, whose edge lies at the zone-boundary point k = (0.5, 0.5, −0.5): 0.87 mₑ at 21° from a, 3.05 at 13° from [101] and 130 along b, with a harmonic mean of 2.02. Their density-of-states mass, with all bands and valleys, is 4.75 mₑ. At the edge's own wavevector, the next band lies 0.25 eV lower. Among the states within 0.1 eV of the edge, that vertical distance falls to about 0.04 eV.", "The interpolation failed our checks on a uniform k-mesh of 96 points, so these masses are from one of 240, with any finer points near the band edges.", "A check of the slopes at some points suggests that the interpolation makes the electrons about 8% too heavy.", "The remaining notes are on the crystal's structure and ground state.", "Its volume ends 6% smaller than in the measured structure from which it began. The calculation leaves out thermal and zero-point expansion."]}, "run_times": {"this_property": ["r²SCAN+rVV10 single point with band energies, 13 runs (74 atoms, 18 k-points): from 8 s (bands at 1 k-point) to 1.7 min (bands at 758 k-points) on 16 vCPUs, summing to 10 min.", "BoltzTraP2, band interpolation and Boltzmann transport (74 atoms, 8 bands, 485 irreducible k-points): 5 s on 4 vCPUs (AMD EPYC).", "BoltzTraP2, band interpolation and Boltzmann transport (74 atoms, 8 bands, 1,443 irreducible k-points): 53 s on 32 vCPUs (AMD EPYC).", "Together these used 3.3 vCPU-hours."]}}